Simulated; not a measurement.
{"formula": "Ba2Au4Ga3Al", "space_group": "P-4m2", "property": "orbital make-up of the electronic states", "method": {"name": "r²SCAN, with Löwdin's projections of the states", "program": "our DFT code", "known_error": "In our tests on 61 crystals, our DFT code and VASP agreed within 0.05 eV on a centre and 1 point on a share nine times in ten, but another choice of orbitals often changes a share by 10 to 60% of itself, and typically moves a centre by 0.1 eV, or by 0.3 for an early metal's d and 0.7 for a metal's p."}, "notes": ["Our DFT code projects the states on free atoms' orbitals, made orthogonal by Löwdin's method, and our own script averages over energy, so counts and shares are approximate.", "A shell's centre is the mean energy of the middle 80% of its filled states, over all its element's atoms, and its marks are the means around their 10% and 90% points. Its count includes its share of the bonds, so a formally empty shell has one too.", "Energies are from the Fermi level, and states are counted down to −12 eV, or −17 for Ba 5p, Ga 4s, Ga 4p and Al 3p. A shell may have gaps between its marks, so its centre is a mean and needn't be a level. Weight in a distant band can pull a mark far out, and the centre too.", "Densities of states are of both spins, and are converged to about 5%, except beside narrow peaks and in dips. Those at the Fermi level are averaged over about 0.1 eV, so beside a steep edge they take in its tail.", "The rest of the states lies in shells that aren't named, such as most elements' outer s, or in no orbital, as between the atoms. Most metals' empty p shells aren't projected on, so their neighbours' counts and shares take in part of that weight.", "The empty d shell of Ba is projected on for the shares, and not for the counts.", "The d shell of Ba is wide enough to take in part of the neighbours' states, so its weight at the Fermi level can be too high.", "These states are calculated without spin–orbit coupling, which would split Au 5d and Ba 5p."], "values": {"filled_shells": {"Ba 5p": {"electrons_per_atom": 6.0, "centre_eV": -13.47, "lower_mark_eV": -13.6, "upper_mark_eV": -12.4}, "Au 5d": {"electrons_per_atom": 9.6, "centre_eV": -4.95, "lower_mark_eV": -5.9, "upper_mark_eV": -3.8}, "Ga 4s": {"electrons_per_atom": 1.5, "centre_eV": -6.12, "lower_mark_eV": -8.5, "upper_mark_eV": -1.5}, "Ga 4p": {"electrons_per_atom": 2.5, "centre_eV": -2.84, "lower_mark_eV": -7.0, "upper_mark_eV": -0.3}, "Al 3p": {"electrons_per_atom": 2.4, "centre_eV": -2.91, "lower_mark_eV": -7.8, "upper_mark_eV": -0.3}}, "states_at_the_fermi_level_per_eV_per_atom": 0.52, "mean_states_per_eV_per_atom_in_ranges_from_the_fermi_level": {"−1.5 to 0 eV": 0.43, "−0.3 to 0 eV": 0.57, "0 to 0.3 eV": 0.49, "0 to 1.5 eV": 0.41}, "shares_at_the_fermi_level_percent": {"Ga 4p": 44, "Ba 5d": 25, "Al 3p": 12, "Au 5d": 7, "Ga 4s": 2, "the rest": 10}, "states_at_the_fermi_level_per_eV_per_atom_of_its_element": {"Ba 5d": 0.63, "Au 5d": 0.095, "Ga 4s": 0.041, "Ga 4p": 0.75, "Al 3p": 0.61}}, "structure": {"cell": {"a": 4.637, "c": 10.606}, "sites": [["Ba", "2g", 0, 0.5, 0.2491], ["Au", "1a", 0, 0, 0], ["Au", "1b", 0.5, 0.5, 0], ["Au", "2g", 0, 0.5, 0.6215], ["Ga", "1c", 0.5, 0.5, 0.5], ["Ga", "2g", 0, 0.5, 0.8777], ["Al", "1d", 0, 0, 0.5]], "relaxed_in": "r²SCAN", "starting_structure": "a calculated one from the Alexandria database"}, "ground_state": {"method": "r²SCAN", "program": "our DFT code", "energy_above_hull_meV_per_atom": 31, "magnetic_order": "none"}, "notes_on_the_results": {"notes": ["Within 1.5 eV of the Fermi level the density of states, per eV and atom and averaged over about 0.1 eV, is highest (0.60) at −0.15 eV. Within 1.5 eV of the Fermi level it is lowest (0.31) at the lower end of that range."]}, "run_times": {"this_property": ["Our DFT code, r²SCAN single point with density of states, 2 runs (10 atoms, 256 k-points, 1,372-point k-mesh for the density of states): 31 to 38 s each on 16 vCPUs (AMD EPYC).", "Of these, the runs added for the analysis of the shells (methods run: r²SCAN) used 10 vCPU-minutes.", "Of these, the runs added for the analysis of the Fermi level (methods run: r²SCAN) used 8.3 vCPU-minutes.", "A calculation may also rest on runs that weren't added for it."]}}